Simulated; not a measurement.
{"material": "amorphous SiO₂/largely crystalline HfO₂ with an oxide layer of 50% Eu and 50% Nb", "family": "dipole layers between amorphous silica and largely crystalline hafnia", "design": {"dopant": "Eu", "codopant": "Nb", "share": 50}, "added_cations_1e14_per_cm2": {"Eu": 3.63, "Nb": 3.63}, "method": "Learned potentials made this structure. NEP89 quenched the two films, and PET-MAD relaxed them, and then, with every mass set to 25 u, melted the middle of the stack at 5000 K, held it at 3200 K for 4.5 ps, cooled it to 1400 K in 9 ps and then to 100 K, and relaxed it. r²SCAN in VASP at 420 eV (PAW, Γ point, dipole correction) then relaxed it for up to 12 steps, towards 0.12 eV/Å. Atoms tagged 0 stayed where the potentials put them, and those tagged 2 moved as one body. A threshold shift is the vacuum step of a blank, which is the same stack with a layer of HfO₂, less this stack's. The learned potential is poor for open 4f shells, so it melted Y in place of Eu, and only the DFT relaxation tells the two apart. There Eu is trivalent, with its 4f electrons held in the core, so their levels are left out of the gap. Our DFT code has no PAW file of Eu, Gd or Yb with 4f in the core, so VASP calculated these cells. The undoped ones are our DFT code's.", "check_against_measurements": "This method missed its check: for six elements, differences between mean shifts were 0.32 V off, where 0.25 was allowed and predicting no change gives 0.44. That supports a large change's direction, and not its size. The other quantities are unchecked. No measured shift was compared for Eu. No measured shift was compared for Nb.", "limits": "There is no silicon channel, gate metal or fixed charge, and the layer was put at the interface by hand. The potentials have no explicit long-range electrostatics. PET-MAD's energies favour large dipoles more than r²SCAN's do, so it probably exaggerates differences between layers. The slab's free faces can set its gap. The melt's height is fixed by an assumed volume for each oxide, which the added thickness mostly repeats.", "note": "This is one small glass. Its step scatters from glass to glass by 0.6 to 1.2 V, depending on the layer, so only the mean of many is a prediction. A state's shares are of its weight inside VASP's PAW spheres, and another division would give other shares.", "zero_of_the_shifts": "The blank only adds HfO₂ to HfO₂, which should shift nothing, yet its vacuum step lies 0.26 ± 0.05 V from that of the stack with no layer, for an unknown cause. So the zero of these shifts is unsure by about that much, and those from the blank were mostly more negative than the measured ones. This layer's mean shift is negative from the blank and positive from the stack with no layer, so the calculation doesn't show which way it moves a threshold.", "threshold_shift_of_all_cells_V": {"mean": -0.213, "standard_error": 0.067, "cells": 127, "mean_from_the_stack_with_no_layer": 0.052}, "r2SCAN": {"vacuum_step_hafnia_less_silica_eV": -0.841, "slab_gap_eV": 2.897, "highest_filled_state_shares": {"O": 0.9, "Si": 0.0, "Hf": 0.08, "Eu": 0.02, "Nb": 0.01}, "lowest_empty_state_shares": {"O": 0.15, "Si": 0.01, "Hf": 0.02, "Eu": 0.01, "Nb": 0.81}, "threshold_shift_V": -0.125, "largest_force_left_eV_per_angstrom": 0.098, "dopants": {"Eu": {"effective_coordination_number": 5.74, "oxygen_bond_angstrom": 2.339, "share_of_its_oxygens_on_Si": 0.29, "share_of_its_oxygens_on_Hf": 0.52}, "Nb": {"effective_coordination_number": 4.06, "oxygen_bond_angstrom": 1.898, "share_of_its_oxygens_on_Si": 0.31, "share_of_its_oxygens_on_Hf": 0.31}}, "Si_O_Si_bridges": 43, "oxygens_on_one_Si": 10, "O_O_bonds": 0}, "HSE06_on_that_structure": {"slab_gap_eV": 3.919}, "structure_from_the_learned_potentials": {"cell_angstrom": [10.5, 10.5, 29.0], "elements": "O Si Si Si O O O Si O O O O O O O Si O O Si Si O O Si O O Si O O Si O Si O Si O Si O O O Si O O O O O Si Si O O O Si O O O O Si O O Si O O O O O Si O Si O Si Si Si O O O O Hf O O O Hf Hf O Hf O Hf Hf O O Hf O O O O Hf O O O O Hf Hf O O O Hf O O Hf O O O O Hf O Hf Hf O O Hf Hf Hf O O O O O O O O O Hf O O Hf Hf Hf Hf O O O O Hf O O O O Eu O O Eu O O O O O O O O Nb O Eu Eu Nb O Nb Nb O O O O", "tags": "000101011001010100111011011100010111100000010000100101010111101011000101121212111112222212121112122222221121222112121211212212111121221211222111111111111111111111111111", "positions_angstrom": [[7.743, 0.365, 5.394], [9.655, 6.299, 8.012], [7.18, 1.645, 6.269], [8.631, 7.423, 10.791], [1.966, 5.513, 5.596], [2.725, 3.798, 9.584], [10.245, 7.582, 7.227], [2.111, 9.156, 10.15], [6.27, 4.884, 11.434], [6.762, 8.245, 5.199], [7.498, 1.3, 7.847], [8.832, 1.612, 18.757], [8.402, 5.485, 7.362], [8.239, 0.661, 12.18], [0.429, 5.288, 7.934], [6.33, 4.229, 12.963], [3.124, 0.401, 6.62], [3.268, 7.054, 7.358], [3.549, 10.161, 14.7], [1.815, 3.717, 10.932], [7.05, 7.262, 10.865], [9.973, 4.476, 5.642], [5.711, 6.318, 10.943], [3.529, 8.817, 13.73], [5.882, 6.712, 7.187], [0.828, 6.677, 11.5], [9.092, 8.961, 11.027], [7.113, 10.172, 9.967], [1.796, 0.036, 7.49], [5.55, 1.588, 6.069], [4.544, 6.226, 7.945], [4.31, 2.971, 15.739], [3.195, 3.532, 8.036], [9.176, 6.763, 9.447], [8.068, 1.638, 13.473], [6.998, 2.739, 12.974], [9.437, 2.172, 14.075], [1.057, 1.199, 8.384], [6.973, 10.341, 8.396], [4.412, 6.795, 5.06], [4.245, 4.676, 7.562], [9.366, 8.758, 5.208], [4.045, 2.17, 8.145], [4.71, 7.015, 12.034], [7.913, 9.271, 5.788], [8.308, 4.665, 5.965], [7.144, 5.593, 5.161], [2.264, 9.379, 8.536], [0.632, 2.572, 10.654], [2.872, 6.86, 5.78], [5.365, 10.351, 8.038], [4.888, 6.334, 9.535], [7.734, 9.245, 7.437], [1.282, 7.765, 10.371], [6.051, 6.814, 5.575], [9.455, 0.772, 9.858], [7.751, 3.126, 5.939], [8.468, 10.436, 10.803], [5.092, 10.437, 15.255], [1.29, 7.274, 12.92], [1.318, 10.487, 10.708], [1.903, 3.441, 7.024], [9.671, 6.773, 11.898], [0.908, 4.65, 6.502], [1.13, 5.199, 11.036], [4.299, 8.56, 12.316], [0.64, 10.018, 6.519], [0.274, 8.526, 6.028], [4.538, 0.976, 7.187], [0.514, 1.16, 9.89], [1.712, 7.989, 5.39], [4.738, 4.08, 13.252], [7.36, 6.221, 19.371], [2.084, 5.846, 22.119], [10.275, 2.482, 19.79], [10.057, 2.351, 21.912], [0.002, 9.692, 17.688], [2.085, 9.346, 22.122], [4.235, 2.364, 19.782], [5.264, 5.71, 19.422], [5.97, 1.572, 19.177], [9.175, 5.907, 19.974], [8.118, 7.202, 16.874], [3.55, 9.345, 23.519], [6.215, 0.602, 22.417], [7.33, 2.353, 22.12], [4.802, 5.851, 21.935], [6.215, 7.6, 22.418], [3.562, 4.367, 19.485], [4.845, 0.599, 23.892], [3.718, 1.365, 17.85], [7.66, 4.102, 23.936], [0.22, 9.27, 19.735], [5.991, 3.915, 20.306], [0.836, 4.261, 20.273], [7.327, 9.352, 22.122], [0.256, 10.023, 13.481], [3.55, 2.345, 23.519], [8.807, 2.35, 23.5], [10.099, 7.601, 23.867], [7.659, 0.603, 23.935], [10.056, 5.85, 21.912], [3.549, 5.845, 23.517], [4.802, 9.351, 21.936], [5.949, 7.917, 15.166], [1.952, 0.378, 17.528], [2.402, 7.595, 23.936], [5.026, 9.432, 18.261], [2.402, 4.095, 23.935], [4.846, 7.597, 23.892], [0.97, 0.596, 22.4], [4.028, 5.763, 15.512], [10.092, 7.598, 17.266], [0.97, 4.095, 22.397], [7.011, 2.101, 16.868], [2.402, 0.595, 23.94], [7.24, 3.1, 18.709], [8.807, 5.849, 23.5], [1.883, 5.708, 19.066], [5.504, 6.936, 17.674], [10.1, 4.097, 23.868], [9.03, 8.19, 19.204], [10.098, 0.6, 23.868], [4.846, 4.099, 23.894], [9.582, 3.415, 16.866], [4.803, 2.352, 21.936], [3.732, 0.566, 20.402], [6.109, 4.485, 17.814], [4.022, 9.114, 19.938], [10.456, 7.862, 15.312], [2.085, 2.344, 22.122], [6.978, 8.173, 18.37], [0.97, 7.596, 22.398], [8.806, 9.35, 23.5], [5.623, 0.706, 17.175], [7.329, 5.851, 22.12], [5.807, 7.858, 20.237], [8.743, 3.94, 19.872], [7.66, 7.6, 23.934], [6.215, 4.101, 22.418], [10.055, 9.35, 21.912], [3.502, 7.003, 19.302], [0.566, 0.646, 20.361], [10.231, 5.86, 18.354], [3.582, 7.589, 16.779], [7.301, 9.926, 17.241], [2.936, 0.906, 13.984], [6.532, 5.795, 16.022], [1.584, 3.645, 14.856], [0.844, 7.42, 20.308], [2.801, 9.651, 16.082], [7.035, 5.161, 14.039], [5.717, 9.366, 12.603], [1.917, 4.569, 17.402], [8.278, 8.47, 13.698], [3.491, 9.093, 11.01], [0.859, 3.263, 16.635], [7.578, 0.535, 14.625], [1.071, 1.787, 13.544], [8.915, 1.008, 16.59], [6.666, 9.271, 14.239], [1.602, 7.164, 17.465], [10.236, 8.335, 13.586], [3.548, 4.12, 14.698], [1.181, 2.166, 18.333], [2.33, 3.268, 12.363], [2.184, 9.451, 18.984], [0.836, 1.319, 16.008]]}, "structure_after_r2SCAN": {"cell_angstrom": [10.5, 10.5, 29.0], "elements": "O Si Si Si O O O Si O O O O O O O Si O O Si Si O O Si O O Si O O Si O Si O Si O Si O O O Si O O O O O Si Si O O O Si O O O O Si O O Si O O O O O Si O Si O Si Si Si O O O O Hf O O O Hf Hf O Hf O Hf Hf O O Hf O O O O Hf O O O O Hf Hf O O O Hf O O Hf O O O O Hf O Hf Hf O O Hf Hf Hf O O O O O O O O O Hf O O Hf Hf Hf Hf O O O O Hf O O O O Eu O O Eu O O O O O O O O Nb O Eu Eu Nb O Nb Nb O O O O", "tags": "000101011001010100111011011100010111100000010000100101010111101011000101121212111112222212121112122222221121222112121211212212111121221211222111111111111111111111111111", "positions_angstrom": [[7.743, 0.365, 5.394], [9.655, 6.299, 8.012], [7.18, 1.645, 6.269], [8.606, 7.433, 10.779], [1.966, 5.513, 5.596], [2.712, 3.815, 9.569], [10.245, 7.582, 7.227], [2.084, 9.171, 10.154], [6.223, 4.899, 11.378], [6.762, 8.245, 5.199], [7.498, 1.3, 7.847], [8.709, 1.695, 18.781], [8.402, 5.485, 7.362], [8.271, 0.674, 12.187], [0.429, 5.288, 7.934], [6.296, 4.23, 12.898], [3.124, 0.401, 6.62], [3.268, 7.054, 7.358], [3.473, 10.206, 14.692], [1.787, 3.752, 10.906], [7.026, 7.279, 10.858], [9.973, 4.476, 5.642], [5.677, 6.35, 10.939], [3.469, 8.84, 13.741], [5.882, 6.712, 7.187], [0.795, 6.685, 11.484], [9.068, 8.968, 11.008], [7.096, 10.2, 9.97], [1.796, 0.036, 7.49], [5.55, 1.588, 6.069], [4.544, 6.226, 7.945], [4.28, 2.93, 15.727], [3.195, 3.532, 8.036], [9.161, 6.775, 9.436], [7.999, 1.661, 13.458], [6.97, 2.746, 12.861], [9.333, 2.214, 14.119], [1.057, 1.199, 8.384], [6.973, 10.341, 8.396], [4.412, 6.795, 5.06], [4.245, 4.676, 7.562], [9.366, 8.758, 5.208], [4.045, 2.17, 8.145], [4.679, 7.037, 12.038], [7.913, 9.271, 5.788], [8.308, 4.665, 5.965], [7.144, 5.593, 5.161], [2.264, 9.379, 8.536], [0.616, 2.592, 10.631], [2.872, 6.86, 5.78], [5.365, 10.351, 8.038], [4.858, 6.379, 9.528], [7.734, 9.245, 7.437], [1.236, 7.794, 10.366], [6.051, 6.814, 5.575], [9.436, 0.782, 9.849], [7.751, 3.126, 5.939], [8.454, 10.449, 10.806], [4.997, 10.452, 15.289], [1.284, 7.235, 12.912], [1.295, 10.507, 10.702], [1.903, 3.441, 7.024], [9.639, 6.781, 11.887], [0.908, 4.65, 6.502], [1.074, 5.22, 10.972], [4.258, 8.581, 12.335], [0.64, 10.018, 6.519], [0.274, 8.526, 6.028], [4.538, 0.976, 7.187], [0.491, 1.175, 9.882], [1.712, 7.989, 5.39], [4.714, 4.045, 13.184], [7.241, 6.293, 19.348], [1.948, 5.925, 22.095], [10.159, 2.566, 19.783], [9.921, 2.43, 21.889], [-0.1, 9.769, 17.672], [1.949, 9.426, 22.098], [4.112, 2.431, 19.774], [5.153, 5.783, 19.421], [5.843, 1.642, 19.176], [9.041, 5.987, 19.966], [8.028, 7.288, 16.879], [3.414, 9.424, 23.496], [6.079, 0.682, 22.394], [7.194, 2.433, 22.096], [4.666, 5.931, 21.912], [6.079, 7.679, 22.394], [3.448, 4.441, 19.49], [4.709, 0.678, 23.868], [3.601, 1.418, 17.844], [7.525, 4.182, 23.912], [0.115, 9.351, 19.722], [5.877, 3.988, 20.309], [0.724, 4.329, 20.261], [7.191, 9.431, 22.099], [0.232, 10.006, 13.53], [3.414, 2.424, 23.496], [8.671, 2.43, 23.476], [9.963, 7.68, 23.843], [7.523, 0.682, 23.911], [9.92, 5.929, 21.889], [3.413, 5.925, 23.494], [4.666, 9.43, 21.912], [5.814, 7.916, 15.177], [1.85, 0.44, 17.511], [2.266, 7.674, 23.912], [4.93, 9.502, 18.269], [2.266, 4.175, 23.912], [4.71, 7.676, 23.869], [0.834, 0.675, 22.377], [3.996, 5.735, 15.469], [9.992, 7.66, 17.286], [0.834, 4.175, 22.374], [6.897, 2.17, 16.899], [2.266, 0.674, 23.917], [7.123, 3.158, 18.738], [8.671, 5.929, 23.476], [1.771, 5.796, 19.09], [5.414, 6.991, 17.682], [9.965, 4.176, 23.844], [8.924, 8.267, 19.192], [9.962, 0.679, 23.844], [4.71, 4.178, 23.87], [9.477, 3.518, 16.848], [4.667, 2.432, 21.913], [3.609, 0.64, 20.384], [5.99, 4.529, 17.85], [3.901, 9.194, 19.918], [10.41, 7.769, 15.335], [1.949, 2.423, 22.098], [6.866, 8.228, 18.361], [0.834, 7.676, 22.374], [8.67, 9.429, 23.476], [5.515, 0.776, 17.184], [7.193, 5.93, 22.097], [5.697, 7.925, 20.233], [8.634, 4.027, 19.867], [7.524, 7.679, 23.911], [6.079, 4.18, 22.395], [9.919, 9.429, 21.889], [3.395, 7.079, 19.296], [0.425, 0.722, 20.348], [10.11, 5.934, 18.363], [3.49, 7.605, 16.711], [7.172, 9.974, 17.195], [2.913, 0.945, 13.922], [6.496, 5.784, 16.013], [1.523, 3.696, 14.827], [0.724, 7.498, 20.3], [2.674, 9.736, 16.056], [7.007, 5.156, 13.97], [5.667, 9.402, 12.601], [1.836, 4.682, 17.404], [8.22, 8.471, 13.712], [3.453, 9.102, 11.021], [0.776, 3.353, 16.63], [7.453, 0.599, 14.607], [0.994, 1.821, 13.508], [8.838, 1.059, 16.57], [6.595, 9.286, 14.278], [1.483, 7.255, 17.514], [10.196, 8.297, 13.606], [3.51, 4.087, 14.646], [1.053, 2.216, 18.324], [2.305, 3.349, 12.344], [2.069, 9.543, 18.994], [0.793, 1.396, 15.98]]}, "run_times": ["melt and quench of 2 cells with the learned potential PET-MAD, 64 runs (168 atoms): 2,501 to 6,194 s each on 4 vCPUs (AMD EPYC, Intel Xeon).", "r²SCAN relaxation in VASP, 128 runs (168 atoms): 1,434 to 18,487 s each on 16 vCPUs (AMD EPYC, Intel Xeon).", "HSE06 single point in VASP, 4 runs (168 atoms): 1,682 to 2,807 s each on 16 vCPUs (AMD EPYC, Intel Xeon)."]}